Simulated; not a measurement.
{"formula": "SrAg7Al5", "space_group": "Imm2", "property": "plasma frequency and Fermi velocity", "method": {"name": "r²SCAN", "program": "The DFT code and BoltzTraP2 26.3.1", "known_error": "In our tests on 28 metals, its plasma frequencies missed the measured ones by 13% in the median and were mostly too high, most of all in the magnets Fe and FeSn, at 1.7 and 2.6 times the measured."}, "notes": ["BoltzTraP2 interpolated the bands from 991 irreducible k-points. The sums over the Fermi surface are at 300 K, without spin–orbit coupling. The plasma frequency is Drude's, unscreened. All electrons are taken to have one mean free path λ, which isn't calculated. Correlations that make electrons heavier are left out."], "structure": {"cell": {"a": 5.398, "b": 9.384, "c": 9.273}, "sites": [["Sr", "2a", 0, 0, 0], ["Ag", "2a", 0, 0, 0.3389], ["Ag", "2a", 0, 0, 0.6512], ["Ag", "2b", 0, 0.5, 0.2763], ["Ag", "4d", 0, 0.2873, 0.5075], ["Ag", "4d", 0, 0.3464, 0.9984], ["Al", "2b", 0, 0.5, 0.7315], ["Al", "8e", 0.2485, 0.2531, 0.2541]], "relaxed_in": "r²SCAN", "starting_structure": "a calculated one from the Alexandria database"}, "values": {"plasma_frequency_eV": 4.22, "rms_fermi_velocity_1e5_m_per_s": 6.58, "resistivity_times_mean_free_path_1e-16_ohm_m2": 19.6, "lowest_plasma_frequency_eV": 3.58, "highest_plasma_frequency_eV": 4.58, "resistivity_times_mean_free_path_along_best_axis_1e-16_ohm_m2": 16.9, "resistivity_times_mean_free_path_along_worst_axis_1e-16_ohm_m2": 26.3}, "ground_state": {"method": "r²SCAN", "program": "dft", "energy_above_hull_meV_per_atom": 5, "magnetic_order": "none"}, "notes_on_the_results": {"notes": ["The plasma frequency is 4.58 eV along a, 4.44 along b and 3.58 along c, with a root mean square of 4.22. On their own k-mesh, these sums have 0.28 states per eV and atom at the Fermi level.", "The resistivity times λ is 16.9 × 10⁻¹⁶ Ω m² along a, 17.9 along b and 26.3 along c, with a harmonic mean of 19.6."]}, "run_times": {"this_property": ["r²SCAN single point with band energies, 7 runs (13 atoms, 180 k-points): from 13 s (bands at 59 k-points) to 68 s (bands at 991 k-points) on 16 vCPUs (AMD EPYC), summing to 4.7 min.", "BoltzTraP2, band interpolation and Boltzmann transport, 4 runs (13 atoms, 6 bands): from 6 s (59 irreducible k-points) to 10 s (991 irreducible k-points) on 4 vCPUs (AMD EPYC), summing to 30 s.", "Together these used 77 vCPU-minutes."]}}